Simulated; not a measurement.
{"step": "SiI* → I* + Si*", "face": "TaSi₂(10-12)", "about": "Part of a network of reactions for the thermal atomic layer deposition of TaSi2 on itself. The slab was cut from the crystal at rev-vdW-DF2's lattice (a = 4.800, c = 6.586 Å), and is 7.6 Å thick, with its lowest 52% of atoms held and Si outermost. In rev-vdW-DF2 it had the lowest surface energy of 24 endings of 6 low-index faces that aren't polar, each in its smallest cell, at chemical potentials midway between those of the film's equilibria with its two neighbouring solids. In rev-vdW-DF2's tests of this slab with Cl, CO and an adatom, a finer k-mesh than the energies' moved an energy of adsorption by up to 0.009 eV (0.6%), a wider cell (where the site was the same) by 0.01 eV (0.7%), and more held layers by 0.06 eV (3.8%), where the percentages are of those energies' mean size.", "method": "Plane-wave PAW DFT in our DFT code. rev-vdW-DF2 made the structures and vibrations, from starts that learned potentials proposed, and r²SCAN+rVV10, optB88-vdW and RPBE are single points on those structures. optB88-vdW is close kin to rev-vdW-DF2, so their agreement shows little, and RPBE has no dispersion, so it binds large fragments too weakly. A star marks what is adsorbed. Each fragment is alone in its cell on a clean face, where a film that grows is crowded and rough. Energies are electronic, with no zero-point energy unless they say so. The slab is Ta27Si60, with its lowest 45 atoms held, in a cell of 1.53 nm² by 25 Å, with a dipole correction. Its k-mesh is 2×2 shifted for structures and 3×3 shifted for energies, which are extrapolated from a Gaussian smearing of 0.2 eV. Each energy had a search for lower electronic states. rev-vdW-DF2's also tested for a magnet, and the other methods have spin only where it found one. Wavenumbers are with the slab held still, so by the reduced mass the stretch of a bond to one of its atoms is too low, by up to about half where that atom is much the lighter. Reactants and products are each at their lowest found, and apart, from runs that aren't among those timed here. Atoms count as bonded within 1.22 times the sum of their covalent radii plus 0.1 Å, and hollows of different stacking aren't told apart.", "search": "The learned potential PET-MAD began 18 scans and 40 guesses with the bonds half made, and refined the lowest, which it also tried at 24 other places. Another learned potential climbed from 32 copies of the lowest tops. DFT tried 4 of the lowest paths, and a lower one may exist. Moves between sites and conformers are taken to be faster than the step. One calculator jumped between all these structures, which is the likely cause of any warning on its trajectory's energy.", "known_errors": ["Against 15 barriers of small molecules on Ru, Rh, Ir and NiAl, derived from measurements (three are those of functionals that match molecular beams, one of them RPBE), the mean absolute error was 0.41 eV (46% of the mean size) in rev-vdW-DF2, 0.50 (55%) in r²SCAN+rVV10, 0.35 (39%) in optB88-vdW and 0.16 (18%) in RPBE. On average rev-vdW-DF2 put the 7 from the gas 0.56 eV (77%) too low, the 5 splittings on the surface 0.29 eV (31%) too low and the 3 recombinations 0.28 eV (22%) too high. In rev-vdW-DF2, 29 differences between them of over 0.2 eV (0.87 on average) were 58% off, and 86% had the right sign. So rev-vdW-DF2 missed our pass mark (0.2 eV and 25%, with differences under 50% off and 85% right in sign). RPBE met it. Trends between faces are barely tested. No measured case had a halogen, a precursor or a large ligand, or was on Mo or a silicide.", "A random 162 steps were searched again on PET-MAD alone, about three times as hard and from another seed. In rev-vdW-DF2 its top was over 0.1 eV lower (about 14% of a typical barrier) in 24, and that much higher in 11. Only 10 of the lower ones were converged saddles that lead to the products, and those were at most 0.5 eV lower.", "As a test of the program alone, VASP made r²SCAN+rVV10 single points on the same structures for 1099 steps of smaller fragments without spin. Its barriers differed from our DFT code's by a mean 0.004 eV (0.6% of their mean size), and by at most 0.03."], "outcome": "The top is a saddle that was converged on DFT's forces, with a negative curvature along its mode. DFT relaxations from its two sides gave the structures before and after it. Those could stop at 0.05 eV/Å, so either may be a shelf and no true minimum. The saddle's mode hardly changes the reacting Si–I distance, so it's mainly another motion, such as a turn, a slide or an approach to the slab.", "top_above_the_reactants_eV": {"rev-vdW-DF2": 0.45, "r²SCAN+rVV10": 0.55, "optB88-vdW": 0.47, "RPBE": 0.58, "range": "0.13 eV, 25% of their mean size (0.10 eV without RPBE)"}, "reaction_energy_eV": {"rev-vdW-DF2": -0.3, "r²SCAN+rVV10": -0.29, "optB88-vdW": -0.37, "RPBE": -0.03, "range": "0.34 eV, 137% of their mean size (0.08 eV without RPBE)", "signs": "too near zero to tell"}, "rates": {"about": "By transition-state theory, at kT/h over the highest in free energy of the top and the two sides, with no tunnelling, diffusion or count of equivalent paths. Where two fragments meet, a constant is per site, and is to be multiplied by both coverages. The adsorbate's atoms vibrate harmonically on a rigid slab, with imaginary modes and those under 50 cm⁻¹ raised to that, which understates the entropy of what is loosely bound.", "°C": [200, 300, 400], "forward": {"rev-vdW-DF2_zero_point_change_to_the_top_eV": -0.01, "rev-vdW-DF2_prefactor_over_the_top_at_300_°C_per_s": "1.9e+12", "log10_rate_constant_per_s": {"rev-vdW-DF2": [7.6, 8.4, 9.0], "r²SCAN+rVV10": [6.5, 7.5, 8.2], "optB88-vdW": [7.4, 8.2, 8.8], "RPBE": [6.1, 7.2, 8.0], "range": [1.5, 1.2, 1.0], "range_without_RPBE": [1.1, 0.9, 0.8]}}, "backward": {"rev-vdW-DF2_zero_point_change_to_the_top_eV": -0.01, "rev-vdW-DF2_prefactor_over_the_top_at_300_°C_per_s": "4.2e+12", "log10_rate_constant_per_s": {"rev-vdW-DF2": [4.7, 6.1, 7.0], "r²SCAN+rVV10": [3.8, 5.3, 6.4], "optB88-vdW": [3.8, 5.3, 6.4], "RPBE": [6.1, 7.2, 8.1], "range": [2.3, 1.9, 1.7], "range_without_RPBE": [0.9, 0.8, 0.6]}}}, "in_rev-vdW-DF2": {"apart": {"SiI*": "Si to 2 Si and 2 Ta", "I*": "I to 1 Si and 2 Ta", "Si*": "Si to 3 Si and 1 Ta"}, "along_the_path": {"before": {"eV_against_the_top_on_the_structures_mesh": -0.44, "parting_Si1–I2_Å": 2.48, "bonded": "Si to 2 Si and 2 Ta"}, "top": {"eV_against_the_top_on_the_structures_mesh": 0.0, "parting_Si1–I2_Å": 2.62, "bonded": "Si to 2 Si and 2 Ta; I to 1 Ta"}, "after": {"eV_against_the_top_on_the_structures_mesh": -0.19, "parting_Si1–I2_Å": 3.46, "bonded": "Si to 2 Si and 2 Ta; I to 1 Si and 2 Ta"}}, "at_the_top": {"bonds_to_the_slab_Å": {"Si1–Si(s)": [2.35, 2.48], "Si1–Ta(s)": [2.65, 2.78], "I2–Ta(s)": [3.38]}, "own_bonds_Å": {"Si1–I2": 2.62}, "bader_charge_e": -0.39, "bader_charges_e": {"Si1": -0.05, "I2": -0.35}, "work_function_eV": {"clean": 4.94, "with_it": 4.87}, "d_band_centre_of_the_bonded_atoms_when_clean_eV": 0.59, "largest_move_of_a_slab_atom_Å": 0.21, "wavenumbers_cm-1": "29i 39 82 200 275 292", "structure_Å": "Si1 0.00 0.00 0.42; I2 0.34 -1.98 2.11; Ta(s) -1.85 -0.62 -1.56; Ta(s) 1.12 -1.78 -1.18; Si(s) -1.13 1.95 -0.60; Si(s) 2.09 0.76 -0.35"}}, "notes_on_the_results": {"doubts": ["I* moves an atom of the slab by 1.39 Å, so it doesn't simply lie on the face as that was cut."]}, "run_times": ["a search for a fragment's poses with the learned potential PET-MAD (89 atoms): 169 s on 16 vCPUs (AMD EPYC).", "a search for a step's saddles with the learned potential PET-MAD (89 atoms): 1,522 s on 16 vCPUs (AMD EPYC).", "rev-vdW-DF2 search for a saddle and its ends in our DFT code, with the learned potential PET-MAD choosing the steps, 2 runs (89 atoms): 705 to 1,882 s each on 16 vCPUs (AMD EPYC).", "rev-vdW-DF2 relaxation of a slab in our DFT code (87 atoms): 36 s on 16 vCPUs (AMD EPYC).", "rev-vdW-DF2 single point on a slab in our DFT code, with a search for lower electronic states, 3 runs (87 to 89 atoms): 24 to 414 s each on 16 vCPUs (AMD EPYC).", "r²SCAN+rVV10 single point on a slab in our DFT code, with a search for lower electronic states, 2 runs (87 to 89 atoms): 135 to 224 s each on 16 vCPUs (AMD EPYC).", "optB88-vdW single point on a slab in our DFT code, with a search for lower electronic states, 2 runs (87 to 89 atoms): 43 to 87 s each on 16 vCPUs (AMD EPYC).", "RPBE single point on a slab in our DFT code, with a search for lower electronic states, 2 runs (87 to 89 atoms): 48 to 69 s each on 16 vCPUs (AMD EPYC).", "searches for saddles and their ends with a learned potential, and not DFT (89 atoms): 25 s on one shared H100.", "rev-vdW-DF2 force constants of an adsorbate by finite differences in our DFT code (89 atoms): 212 s on 16 vCPUs (AMD EPYC)."]}